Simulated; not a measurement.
{"formula": "La2SeF4", "space_group": "P4_2/mnm", "property": "electric field gradients and quadrupole couplings", "method": {"name": "r²SCAN", "program": "dft", "known_error": "In our tests on 74 crystals, 83 quadrupole couplings of various elements lay typically 10% from the measured ones, and within 25% four times in five, though small ones can be far off."}, "notes": ["The gradients are for atoms at rest. Vzz is the tensor's principal value of largest size. A coupling is the size of eQVzz/h, for the isotope's tabulated quadrupole moment Q (Stone, IAEA, INDC(NDS)-0833, 2021).", "The remaining notes are on the crystal's structure and ground state.", "The gap of a halide in r²SCAN is typically 25 to 35% too narrow, by our tests."], "caution": "Some of these results are doubtful; see the notes after them.", "structure": {"cell": {"a": 7.636, "c": 4.001}, "sites": [["La", "4f", 0.279, 0.279, 0], ["Se", "2a", 0, 0, 0], ["F", "8i", 0.1693, 0.5889, 0]], "relaxed_in": "r²SCAN", "starting_structure": "a calculated one from the Alexandria database"}, "values": {"sites": {"La": {"Vzz_1e21_V_per_m2": 6.35, "asymmetry": 0.87, "Vzz_axis": "at right angles to c", "isotope": "139La", "quadrupole_coupling_size_MHz": 31.6, "highest_NQR_line_MHz": 6.22}, "Se": {"Vzz_1e21_V_per_m2": 3.95, "asymmetry": 0.05}, "F": {"Vzz_1e21_V_per_m2": -4.22, "asymmetry": 0.42}}}, "ground_state": {"method": "r²SCAN", "program": "dft", "energy_above_hull_meV_per_atom": 43, "magnetic_order": "none"}, "notes_on_the_results": {"notes": ["Where the asymmetry is near 1, Vzz's sign and axis say little.", "The remaining notes are on the crystal's structure and ground state.", "The crystal lies 43 meV per atom above another structure of this formula, one built by analogy with a form of Ce₂SeF₄, in space group R-3m."]}, "run_times": {"this_property": ["r²SCAN single point with electric field gradients (14 atoms, 160 k-points): 12 s on 4 vCPUs (AMD EPYC)."]}}